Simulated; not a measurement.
{"formula": "Pb0.933Ag0.067Se", "space_group": "Fm-3m", "property": "random alloy", "of": {"alloy": "Pb1-xAgxSe", "x": 0.067}, "method": {"name": "r²SCAN+rVV10 on a special quasirandom cell of 60 atoms, at 0 K and without the entropy of mixing", "program": "The DFT code, and icet 4.0 for the arrangement", "known_error": "We have no test on such alloys, and in our tests on eight alloys of two metals, the mixing energy missed the measured or fitted one by 17 meV per atom on average, and by 48 in Cu–Au."}, "notes": ["In our tests two codes' mixing energies differed by up to 1.3 meV per atom, which here would be 0.04 eV in the interaction parameter.", "The cell holds only 2 Ag atoms, so it is a rough stand-in for a random alloy.", "The distances are means over each shared site's 6 nearest atoms.", "The formation energy is relative to fcc Pb, fcc Ag and trigonal Se."], "caution": "Some of these results are doubtful; see the notes after them.", "structure": {"cell": {"a": 6.091}, "sites": [[{"Pb": 0.933, "Ag": 0.067}, "4a", 0, 0, 0], ["Se", "4b", 0.5, 0.5, 0.5]], "relaxed_in": "r²SCAN+rVV10", "starting_structure": "one between the relaxed PbSe and AgSe, both begun in the structure of PbSe, which is a measured one from the Crystallography Open Database"}, "values": {"mixing_energy_meV_per_atom": 16.3, "interaction_parameter_eV_per_shared_site": 0.524, "formation_energy_eV_per_atom": -0.613, "net_spin_moment_μB_per_atom": 0.0, "density_g_per_cm3": 8.22, "volume_Å3_per_atom": 28.25, "volume_above_vegards_law_percent": -0.1, "mean_nearest_neighbour_distances_Å": {"Pb–Se": 3.05, "Ag–Se": 2.95}}, "ground_state": {"method": "r²SCAN+rVV10", "program": "dft", "energy_above_hull_meV_per_atom": 19}, "notes_on_the_results": {"notes": ["The cell has no gap in r²SCAN+rVV10, so HSE06 wasn't run.", "By a learned potential, AgSe would distort in this structure and gain 52 meV per atom. Its energy and volume leave that out, while the alloy's cell was free to distort, so the mixing energy may be too low, and the departure from Vegard's law may be the distortion's.", "The mixing energy takes the end members on the cell's own k-points, and would be 16.6 meV per atom with them on their usual meshes. In our tests on small cells of metals, the k-points left errors of up to 4 meV per atom in the mixing energy.", "Neither end member was found to have moments, and the cell was started with parallel spins on Ag. Another cell, which was started without spin, gave a mixing energy of 16.3 meV per atom, at x = 0.0667. No other start was tried, so a lower state may exist.", "The cell ended with next to no moment.", "The structure is the supercell's average, in PbSe's symmetry, and the atoms lie up to 0.15 Å from its sites. A learned potential took the relaxation's first steps, and DFT finished it."]}, "run_times": {"this_property": ["r²SCAN+rVV10 single point, 4 runs (2 atoms): from 3 s (6×6×6 k-mesh, spin-polarised) to 15 s (1,920 k-points) on 4 vCPUs (AMD EPYC), summing to 24 s.", "r²SCAN+rVV10 relaxation (2 atoms, 7×7×7 k-mesh, 4 steps): 10 s on 4 vCPUs (AMD EPYC 7R43).", "r²SCAN+rVV10 single point with band energies, 2 runs (2 atoms, 7×7×7 k-mesh): 3 s (bands at 73 k-points) and 3 s (bands at 3 k-points) on 4 vCPUs (Intel Xeon 6975P-C).", "r²SCAN+rVV10+SOC single point with band energies (2 atoms, 6×6×6 k-mesh, bands at 6 k-points): 4 s on 4 vCPUs (AMD EPYC 9R45).", "r²SCAN+rVV10+SOC single point with density of states (2 atoms, 13×13×13 k-mesh): 9 s on 4 vCPUs (AMD EPYC).", "The learned potential PET-MAD, first guess at the structure, which DFT may not use (2 atoms): 11 s on 4 vCPUs (AMD EPYC).", "r²SCAN+rVV10 single point, 6 runs (2 atoms): from 5 s (6×6×6 k-mesh, spin-polarised) to 34 s (1,920 k-points) on 4 vCPUs (Intel Xeon), summing to 63 s.", "r²SCAN+rVV10 single point, 2 runs (60 atoms, 64 k-points): 2.2 to 8.2 min each on 16 vCPUs.", "r²SCAN+rVV10 relaxation, 6 runs (2 atoms): from 5 s (1,024 k-points, 2 steps) to 21 s (13×13×13 k-mesh, spin-polarised, 5 steps) on 4 vCPUs (Intel Xeon), summing to 78 s.", "r²SCAN+rVV10 relaxation, 3 runs (60 atoms, 3×3×3 k-mesh, 4 steps): from 2.0 min to 9.4 min (spin-polarised) on 16 vCPUs, summing to 20 min.", "r²SCAN+rVV10 single point with band energies (2 atoms, 10×10×10 k-mesh, bands at 177 k-points): 7 s on 4 vCPUs (Intel Xeon).", "The learned potential PET-OMat, relaxations of the shaken end members, with the choice of their supercell (60 atoms): 2.0 min on 4 vCPUs (AMD EPYC).", "icet and the learned potential PET-OMat, search for a special quasirandom structure, and its relaxation to start DFT from (60 atoms): 20 s on 4 vCPUs (AMD EPYC).", "Together these used 8.4 vCPU-hours.", "Of these, the runs added for a random alloy's supercell (methods run: r²SCAN+rVV10, a learned potential) used 8.4 vCPU-hours.", "A calculation may also rest on runs that weren't added for it.", "Its runs, timed or not, include those on its pure end members."]}}